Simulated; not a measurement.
{"formula": "NiPd2Pt5", "space_group": "I4/mmm", "property": "plasma frequency and Fermi velocity", "method": {"name": "r²SCAN", "program": "The DFT code and BoltzTraP2 26.3.1", "known_error": "In our tests on 28 metals, its plasma frequencies missed the measured ones by 13% in the median and were mostly too high, most of all in the magnets Fe and FeSn, at 1.7 and 2.6 times the measured."}, "notes": ["BoltzTraP2 interpolated the bands from 11012 irreducible k-points. The sums over the Fermi surface are at 300 K, without spin–orbit coupling, averaged over magnetic domains. The plasma frequency is Drude's, unscreened. All electrons are taken to have one mean free path λ, which isn't calculated. Correlations that make electrons heavier are left out.", "These are the figures of the magnetic order that is given, and can change much with that order.", "The remaining notes are on the crystal's structure and ground state.", "r²SCAN can give a metal moments that are too large, or that the real one lacks, and can choose the wrong order."], "caution": "The crystal's structure or ground state is in some doubt; see the notes after the results.", "structure": {"cell": {"a": 3.889, "c": 15.585}, "sites": [["Ni", "2a", 0, 0, 0], ["Pd", "4e", 0, 0, 0.2524], ["Pt", "2b", 0, 0, 0.5], ["Pt", "8g", 0, 0.5, 0.1207]], "relaxed_in": "r²SCAN", "starting_structure": "a calculated one from the Alexandria database"}, "values": {"plasma_frequency_eV": 5.15, "rms_fermi_velocity_1e5_m_per_s": 3.79, "resistivity_times_mean_free_path_1e-16_ohm_m2": 8.21, "lowest_plasma_frequency_eV": 4.6, "highest_plasma_frequency_eV": 5.41, "resistivity_times_mean_free_path_along_best_axis_1e-16_ohm_m2": 7.46, "resistivity_times_mean_free_path_along_worst_axis_1e-16_ohm_m2": 10.3, "spin_polarisation_of_current_percent": 3}, "ground_state": {"method": "r²SCAN", "program": "dft", "energy_above_hull_meV_per_atom": 0, "magnetic_order": "ferromagnetic", "kind_of_order_is_decided_in_this_method": false}, "notes_on_the_results": {"notes": ["The plasma frequency is 5.41 eV in the ab plane and 4.60 along c, with a root mean square of 5.15.", "The resistivity times λ is 7.46 × 10⁻¹⁶ Ω m² in the ab plane and 10.3 along c, with a harmonic mean of 8.21.", "The mean plasma frequency is 3.69 eV for the majority spin and 3.60 eV for the minority spin, which add in squares. In these sums the two spins have 0.50 and 0.55 states per eV and atom, with root-mean-square velocities of 3.94 and 3.66 × 10⁵ m/s. With one relaxation time, the current's spin polarisation is 3%, in favour of the majority spin.", "The remaining notes are on the crystal's structure and ground state.", "A distortion to a lower symmetry strains the crystal by up to 0.3% and shifts atoms by up to 0.02 Å, which is averaged out in the structure that is given."]}, "run_times": {"this_property": ["r²SCAN single point with band energies, 39 runs (8 atoms, 756 k-points, spin-polarised): from 34 s (bands at 164 k-points) to 67 s (bands at 501 k-points) on 16 vCPUs, summing to 30 min.", "BoltzTraP2, band interpolation and Boltzmann transport, 3 runs (8 atoms, 22 bands): from 11 s (164 irreducible k-points) to 23 s (1,214 irreducible k-points) on 4 vCPUs (AMD EPYC), summing to 49 s.", "BoltzTraP2, band interpolation and Boltzmann transport, 2 runs (8 atoms, 22 bands): 62 s (3,554 irreducible k-points) and 8.4 min (11,012 irreducible k-points) on 32 vCPUs (AMD EPYC).", "Together these used 13 vCPU-hours."]}}